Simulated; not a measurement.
{"formula": "Ba2Bi3", "space_group": "Pnna", "property": "plasma frequency and Fermi velocity", "method": {"name": "r²SCAN+rVV10", "program": "The DFT code and BoltzTraP2 26.3.1", "known_error": "In our tests on 28 metals, its plasma frequencies missed the measured ones by 13% in the median and were mostly too high, most of all in the magnets Fe and FeSn, at 1.7 and 2.6 times the measured."}, "notes": ["BoltzTraP2 interpolated the bands from 64 irreducible k-points. The sums over the Fermi surface are at 300 K, without spin–orbit coupling. The plasma frequency is Drude's, unscreened. All electrons are taken to have one mean free path λ, which isn't calculated. Correlations that make electrons heavier are left out."], "structure": {"cell": {"a": 16.287, "b": 7.008, "c": 6.862}, "sites": [["Ba", "4c", 0.25, 0, 0.0483], ["Ba", "4d", 0.001, 0.25, 0.25], ["Bi", "4d", 0.4236, 0.25, 0.25], ["Bi", "8e", 0.1583, 0.05, 0.5659]], "relaxed_in": "r²SCAN+rVV10", "starting_structure": "a guess, made by putting other elements into another crystal's structure, and relaxing or resizing it with learned potentials"}, "values": {"plasma_frequency_eV": 2.56, "rms_fermi_velocity_1e5_m_per_s": 5.7, "resistivity_times_mean_free_path_1e-16_ohm_m2": 46.0, "lowest_plasma_frequency_eV": 1.15, "highest_plasma_frequency_eV": 3.05, "resistivity_times_mean_free_path_along_best_axis_1e-16_ohm_m2": 33.2, "resistivity_times_mean_free_path_along_worst_axis_1e-16_ohm_m2": 172}, "ground_state": {"method": "r²SCAN+rVV10", "program": "dft", "energy_above_hull_meV_per_atom": 16, "magnetic_order": "none"}, "notes_on_the_results": {"notes": ["The plasma frequency is 3.05 eV along c, 3.00 along b and 1.15 along a, with a root mean square of 2.56. On their own k-mesh, these sums have 0.30 states per eV and atom at the Fermi level.", "The resistivity times λ is 33.2 × 10⁻¹⁶ Ω m² along c, 34.1 along b and 172 along a, with a harmonic mean of 46.0.", "The remaining notes are on the crystal's structure and ground state.", "The crystal lies 16 meV per atom above another structure of this formula, a measured one (COD 4311686) in space group Immm."]}, "run_times": {"this_property": ["r²SCAN+rVV10 single point with band energies, 3 runs (20 atoms, 60 k-points): from 27 s (bands at 27 k-points) to 73 s (bands at 320 k-points) on 16 vCPUs (Intel Xeon), summing to 2.3 min.", "BoltzTraP2, band interpolation and Boltzmann transport, 2 runs (20 atoms, 4 bands): 2 s (64 irreducible k-points) and 3 s (27 irreducible k-points) on 4 vCPUs (AMD EPYC).", "Together these used 37 vCPU-minutes."]}}